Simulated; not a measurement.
{"formula": "Fe3Al5", "space_group": "P4/mmm", "property": "phonon-limited electrical resistivity", "method": {"name": "An attempt at harmonic phonons and their coupling to the electrons by linear response in r²SCAN, without spin–orbit coupling, and then at the Boltzmann equation, whose result our own script scales to the converged plasma energy", "program": "dft", "known_error": "In our tests it gave 0.35 to 1.6 times the measured resistivities of 37 compounds, and typically 0.85 times."}, "notes": ["The remaining notes are on the crystal's structure and ground state.", "r²SCAN puts the magnetic metals Cr, Fe and Co too low in energy beside many of their compounds, so one that has been made can seem unstable, most of all where that element is among its competing phases.", "r²SCAN can give a metal moments that are too large, or that the real one lacks, and can choose the wrong order."], "caution": "Some of these results are doubtful; see the notes after them.", "structure": {"cell": {"a": 2.967, "c": 11.348}, "sites": [["Fe", "1a", 0, 0, 0], ["Fe", "2h", 0.5, 0.5, 0.3729], ["Al", "1b", 0, 0, 0.5], ["Al", "2g", 0, 0, 0.2638], ["Al", "2h", 0.5, 0.5, 0.1149]], "relaxed_in": "r²SCAN", "starting_structure": "a guess, made by putting other elements into another crystal's structure, and relaxing or resizing it with learned potentials"}, "values": {"resistivity_300K_microohm_cm": null}, "ground_state": {"method": "r²SCAN", "program": "dft", "energy_above_hull_meV_per_atom": 33, "magnetic_order": "antiferromagnetic"}, "notes_on_the_results": {"notes": ["No value is given. The ground state has moments, which a run in PBEsol didn't keep, and this calculation is of the crystal without them.", "Its Fermi surface has features that are too fine for the mesh. There were 2 runs, in which the phonons' mesh, the k-points and the Fermi surface's mesh stood for supercells of the following widths. At 11, 34 and 91 Å, the Fermi surface wasn't well resolved, and λ was 0.17. At 11, 34 and 136 Å, the same happened. No larger mesh was tried, by our limits on a calculation's memory and time. The run's numbers follow all the same. They may be far off.", "The DFT code relaxed the crystal again in r²SCAN, where its volume is 2.1% smaller. Linear response gave its harmonic phonons and their coupling to the electrons, on a mesh that stands for a supercell 11 Å wide. The electrons' smearing of 0.4 eV, with which the phonons were calculated, can hide a weak charge-density wave. For the sums over the Fermi surface, the phonons and their coupling were interpolated onto a much denser mesh.", "By the Boltzmann equation, phonons give a perfect crystal 23.7 μΩ cm at 300 K, as the inverse of its mean conductivity. It is 19.6 in the plane of a and b, and 40.9 along c.", "Carriers, in r²SCAN: a plasma energy of 2.80 eV, 0.30 states per eV per atom at the Fermi level, and a root mean square speed of 0.35 × 10⁶ m/s. The plasma energy is a root mean square over directions. It is 3.11 in the plane of a and b, and 2.03 along c.", "Scattering: λ = 0.17, and λ_tr = 0.19 with each collision counted by how much it turns the current. Half of λ_tr comes from phonons under 25.6 meV. The lifetime, by Drude's formula, is 26.4 fs.", "In μΩ cm, the resistivity is 1207 λ_tr over the square of the plasma energy in eV, times 0.89 for how fully 300 K excites the phonons, and times 0.91 for the rest: the current favours the states that scatter least, and the bands change within kT of the Fermi level. With only the temperature and the phonons' excitation changed, as in Ziman's formula, it rises by 0.404% per K at 300 K, and falls to 2.23 μΩ cm at 77 K, where that formula errs high. Half of the resistivity at 77 K comes from phonons under 21.2 meV.", "The mean free path, weighted by the current, is 11.4 nm. A square wire 8 nm wide along a, the best of three directions at right angles, would have 33.7 μΩ cm, if its walls scatter every electron diffusely. Wires in other directions may differ: in our two tests on cubic metals, they gave up to 7% more in NiAl, and about twice as much in ReO₃.", "By Drude's formula, the resistivity is scaled from the plasma energy on the Fermi surface's mesh to the converged one. The mean free path isn't scaled, and its change with the mesh isn't given. With an eighth of the points on the mesh for the Fermi surface, the resistivity comes out within 1%, and the wire's differs by under 1%. The density of states on the mesh for the Fermi surface is 10% above the converged one, so λ is probably about as much too high. The figure that is given for the states at the Fermi level is the converged one, and not the mesh's. These numbers are from the run at 11, 34 and 136 Å. At q = (0, 0, 0.5), q = (0.5, 0, 0.5) and q = (0.5, 0.5, 0.5) in the reciprocal axes of the cell that is given, where a distortion would double the primitive cell, the phonons are merely interpolated, so an instability there could be missed."]}, "run_times": {"this_property": ["r²SCAN single point, 2 runs (8 atoms): 4 s (98 k-points) and 11 s (864 k-points) on 4 vCPUs (Intel Xeon).", "r²SCAN relaxation (8 atoms, 392 k-points, 6 steps): 10 s on 4 vCPUs (Intel Xeon).", "r²SCAN DFPT electron–phonon coupling with its ground state, Boltzmann resistivity and Eliashberg equations, 2 runs (8 atoms, 432 k-points, 16-point q-mesh): 7.2 min (8,192-point fine k- and q-mesh) and 11 min (27,648-point fine k- and q-mesh) on 60 vCPUs (Intel Xeon).", "Together these used 18 vCPU-hours."]}}